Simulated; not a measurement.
{"formula": "La6Co2Sb", "space_group": "Immm", "property": "electric field gradients and quadrupole couplings", "method": {"name": "r²SCAN", "program": "dft", "known_error": "In our tests on 74 crystals, 83 quadrupole couplings of various elements lay typically 10% from the measured ones, and within 25% four times in five, though small ones can be far off."}, "notes": ["The gradients are for atoms at rest. Vzz is the tensor's principal value of largest size. A coupling is the size of eQVzz/h, for the isotope's tabulated quadrupole moment Q (Stone, IAEA, INDC(NDS)-0833, 2021). A site's number counts its element's sites in the structure's order.", "Spin–orbit coupling is left out, which can move the gradients at and beside Sb. In our tests it moved some heavy elements' by next to nothing, and Bi's in Bi₂Se₃ by over half.", "The remaining notes are on the crystal's structure and ground state.", "r²SCAN puts the magnetic metals Cr, Fe and Co too low in energy beside many of their compounds, so one that has been made can seem unstable, most of all where that element is among its competing phases."], "caution": "Some of these results are doubtful; see the notes after them.", "structure": {"cell": {"a": 9.336, "b": 10.431, "c": 10.923}, "sites": [["La", "8l", 0, 0.2005, 0.277], ["La", "8m", 0.3053, 0, 0.3262], ["La", "8n", 0.1927, 0.1734, 0], ["Co", "4g", 0, 0.3646, 0], ["Co", "4i", 0, 0, 0.1404], ["Sb", "2b", 0, 0.5, 0.5], ["Sb", "2c", 0.5, 0.5, 0]], "relaxed_in": "r²SCAN", "starting_structure": "a calculated one from the Alexandria database"}, "values": {"sites": {"La1": {"Vzz_1e21_V_per_m2": -14.9, "asymmetry": 0.13, "isotope": "139La", "quadrupole_coupling_size_MHz": 74.3, "highest_NQR_line_MHz": 15.9}, "La2": {"Vzz_1e21_V_per_m2": -9.67, "asymmetry": 0.18, "isotope": "139La", "quadrupole_coupling_size_MHz": 48.2, "highest_NQR_line_MHz": 10.3}, "La3": {"Vzz_1e21_V_per_m2": -5.16, "asymmetry": 0.18, "isotope": "139La", "quadrupole_coupling_size_MHz": 25.7, "highest_NQR_line_MHz": 5.49}, "Co1": {"Vzz_1e21_V_per_m2": -6.8, "asymmetry": 0.58, "isotope": "59Co", "quadrupole_coupling_size_MHz": 69.0, "highest_NQR_line_MHz": 14.3}, "Co2": {"Vzz_1e21_V_per_m2": 9.35, "asymmetry": 0.71, "isotope": "59Co", "quadrupole_coupling_size_MHz": 95.0, "highest_NQR_line_MHz": 19.3}, "Sb1": {"Vzz_1e21_V_per_m2": -16.5, "asymmetry": 0.88, "Vzz_axis": "along a", "isotope": "121Sb", "quadrupole_coupling_size_MHz": 216, "highest_NQR_line_MHz": 58.4}, "Sb2": {"Vzz_1e21_V_per_m2": -14.9, "asymmetry": 0.5, "Vzz_axis": "along c", "isotope": "121Sb", "quadrupole_coupling_size_MHz": 195, "highest_NQR_line_MHz": 56.1}}}, "ground_state": {"method": "r²SCAN", "program": "dft", "energy_above_hull_meV_per_atom": 127, "magnetic_order": "none"}, "notes_on_the_results": {"notes": ["By Löwdin's projections, Sb1's p orbital along the axis of Vzz holds 1.29 electrons, and the two across it 1.27 each on average; Sb2's p orbital along the axis of Vzz holds 1.25 electrons, and the two across it 1.24 each on average. These counts move charge from anions to cations, so they compare only between sites with like neighbours, and to about 0.03 electron. In our tests an imbalance of under 0.2 electron followed the gradient poorly.", "At La1, La2, La3, Co1 and Co2, a coarser mesh of k-points may change the gradient by up to a quarter, or by 0.04 × 10²¹ V/m² where it is small.", "Where the asymmetry is near 1, Vzz's sign and axis say little.", "The remaining notes are on the crystal's structure and ground state.", "Started from a learned potential's guess instead, DFT relaxes the crystal into another form, with space group Immm and 29.80 Å³ per atom, which is 5 meV per atom lower, and which the energy above the hull doesn't count."]}, "run_times": {"this_property": ["r²SCAN single point with electric field gradients, 2 runs (18 atoms): 14 s (192 k-points) and 20 s (7×7×7 k-mesh) on 16 vCPUs (AMD EPYC).", "r²SCAN single point (18 atoms, 192 k-points): 20 s on 16 vCPUs (AMD EPYC).", "Together these used 14 vCPU-minutes."]}}